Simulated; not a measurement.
{"film": "amorphous SiOₓ with x = 1.75", "gas": "H₂O", "method": "Plane-wave PAW DFT in VASP 6.6.1, at Γ, in fixed periodic cells with one neutral molecule or atom of the gas. The learned potential PET-MAD-S 1.6, with D3, proposed the sites and paths, and chose the optimiser's steps. Any structure here was then relaxed on r²SCAN+rVV10's own forces, with a cutoff of 400 eV and VASP's standard PAW datasets for most non-metals. Those settings also gave the vibrations, and leave multiple bonds such as N₂'s about 1% too long. Energies are single points at those structures, with more accurate datasets and a cutoff of 600 eV, in r²SCAN+rVV10, rev-vdW-DF2, PBE0-D3(BJ) and r²SCAN. The last lacks long-range dispersion, and any of them may prefer another site or path than the first's. Spin is assumed to be absent. Energies have no zero-point or thermal term, unless they say so.", "cells": "The film is modelled by 5 periodic cells, with no surface, which were chosen from 12 for a low energy and a wide gap. Each was built from chosen groups, with no dangling bond, by Wooten, Winer and Weaire's bond switching on our own rough springs, at a chosen 2.2 g/cm³, so its chemistry is assumed, and a deposited film has more defects. The learned potential PET-MAD-S 1.6 then relaxed each, with or without a brief anneal, and kept whichever of 30 or more local disturbances lowered it, and r²SCAN+rVV10 relaxed it to zero stress. This case tried 5 of them, with their atoms relaxed again in VASP.", "check_against_measurements": "This case has no verdict of its own. r²SCAN+rVV10's medians, with zero-point energy, were compared with measurements by marks that were set beforehand. Plain, melt-quenched amorphous SiO₂ passes, against silica glass. For He, Ne, H₂, O₂, Ar and N₂ the barriers to diffusion are off by 0.11 eV (14%) on average, and the permeabilities, at 200 to 1,000 °C, by a factor of 5. With Kr too, the permeabilities' activation energies are off by 0.16 eV (19%). Ar's barriers are too high, and O₂'s and N₂'s too low. SiO₂ of ordinary density that was built by bond switching is too open: its permeabilities are about 30 times too high, and their activation energies just miss their mark of 25%. A looser set of four barriers to diffusion, whose real films may differ from these cells, is off by 44%, and misses its mark of 35%. He's in amorphous ZrSiO₄ is within 1%, and water's is too low by under 10% in SiO₂ and by about a quarter in porous SiCOH, but H₂'s in hydrogenated carbon is six times too high. Against membranes that probably have pores or defects, with no mark, the activation energies of He and H₂ in SiC:H are six to eight times too high, and in the most methylated SiCOH, He's is about 20% too high and CO₂'s a third of the measured one. So a deposited film may pass a gas far more easily than these cells do.", "known_errors": "These are of the barrier to permeation in r²SCAN+rVV10, with percentages of the values' mean size. A case's cells scatter by 0.42 eV (37%) on average, as a standard deviation, so a median of five is itself rough. In cells of 22 films, nearly all of light elements, eight k-points or single points in a second code (our DFT code) each moved it by under 0.01 eV (under 1%) on average. Relaxing at the final settings moved it by 0.02 eV (1%), mostly through one cell that fell by a fifth. In the learned potential, eight copies of the cell with one molecule lowered it by 0.04 eV (3%) on average, and by up to 0.12 eV, in the 20 that converged. A harder search from another seed gave the same value, to 0.03 eV, in 24 of 28 cells, a lower one in two, a higher one in one, and no path in one. ", "film_alone": {"atoms_in_a_cell": {"Si": 40, "O": 70}, "density_g_per_cm3": 2.25, "median_gap_at_Γ_eV": {"r²SCAN+rVV10": 4.66, "rev-vdW-DF2": 4.25, "PBE0-D3(BJ)": 6.37, "r²SCAN": 4.71}}, "definitions": "A cell's path is the lowest that was found on which the gas can go on without end, in any one direction, through the periodic film. A window is a narrow place between two voids, and a top is a maximum of the energy along a path. The barrier to permeation is the highest top's energy minus the free gas's, and is negative where the whole path lies below that. The barrier to diffusion is that top's energy minus the cell's lowest site's, for a gas that has come to equilibrium among the sites. The gas has to stay whole, with no new covalent bond, though it may bind to a metal's ion, and H₂O, NH₃, HF and H₂ to any cation. Nothing here includes pinholes, cracks, grain boundaries, pores wider than a cell or transport after a reaction, any of which can carry far more in a real film. The potential searched the windows, dropping any hop in which the gas reacts, and it alone shows that a path joins up. DFT converged those of its tops that could be the highest, and their rivals, and then relaxed to both sides of the highest. A ring is a loop of the film's bonds at that top. The gas is followed in straight lines from the top to the minima on both sides, and may cross the smallest ring well before or after the top, which counts only if that ring is still whole. A larger ring is also named if one was found around the gas at the top. A top's lowest vibration is taken for the one along the path, and is left out. The gas's vibrations are harmonic, with the film held. One whose force constant is negative or under 0.05 eV/Å² is listed as soft, and is raised to that wherever it's used. The film's strain energy is that of its atoms as they stand, with the gas taken away, minus the relaxed film's. Two of the film's atoms count as bonded up to 0.33 Å beyond their covalent radii's sum, but not a metal to a metal, Si or Ge, nor two cations that only share an edge. A bond is listed as broken or made only if their distance also changes by more than 0.5 Å.", "cells_with_a_value": 5, "median_barrier_to_permeation_eV": {"r²SCAN+rVV10": 0.27, "rev-vdW-DF2": 0.43, "PBE0-D3(BJ)": 0.38, "r²SCAN": 0.48}, "methods_with_dispersion_agree_on_that": {"on_the_sign": true, "spread_eV": 0.16, "as_a_percent_of_r²SCAN+rVV10's": 59}, "median_barrier_to_diffusion_eV": {"r²SCAN+rVV10": 0.79, "rev-vdW-DF2": 0.86, "PBE0-D3(BJ)": 0.8, "r²SCAN": 0.8}, "r²SCAN+rVV10's_medians_with_the_gas's_zero-point_energy_eV": {"permeation": 0.37, "diffusion": 0.81}, "rough_permeability": {"about": "By transition-state theory at each cell's highest top alone: (kT/h) × (q_top/q_gas) × exp(−E/kT) × L²/(3V) ÷ RT. E is the barrier to permeation with no zero-point energy, L the path's repeat and V the cell's volume. q_top is the partition function of the gas's vibrations there, less the lowest, and q_gas the free ideal gas's in a unit volume, both from the bottoms of their wells. Every method takes r²SCAN+rVV10's vibrations. For a dilute gas, the flux through a film is this times the difference in pressure, divided by the thickness. It leaves out other paths and tops, tunnelling, the film's own motion and any change in the film on heating. It's therefore uncertain by a power of ten at best, and by many where the barrier is high, the film is cold or the cells differ. At 25 °C the median cell's lowest site would be half full at about 1e3 Pa, above which the gas isn't dilute and this may not hold.", "median_log10_of_mol_per_m_s_Pa": {"25 °C": {"r²SCAN+rVV10": -21.4, "rev-vdW-DF2": -24.2, "PBE0-D3(BJ)": -23.2, "r²SCAN": -24.9}, "200 °C": {"r²SCAN+rVV10": -19.2, "rev-vdW-DF2": -21.0, "PBE0-D3(BJ)": -20.4, "r²SCAN": -21.4}, "400 °C": {"r²SCAN+rVV10": -18.0, "rev-vdW-DF2": -19.3, "PBE0-D3(BJ)": -18.8, "r²SCAN": -19.6}, "900 °C": {"r²SCAN+rVV10": -16.7, "rev-vdW-DF2": -17.4, "PBE0-D3(BJ)": -17.1, "r²SCAN": -17.6}}, "r²SCAN+rVV10's_in_each_cell": {"25 °C": [-21.4, -15.7, -25.5, -15.5, -22.5], "200 °C": [-19.2, -15.5, -21.8, -15.4, -20.0], "400 °C": [-18.0, -15.3, -19.9, -15.2, -18.6], "900 °C": [-16.7, -15.0, -17.8, -14.9, -17.1]}}, "by_cell": {"cell 1": {"search": "The potential tried 71 windows and relaxed 35 hops among 58 sites, in 28,539 force calls. The path repeats after 11.7 Å. DFT was run at 2 of its 8 tops, and at 0 of rival paths.", "highest_top": {"energy_above_the_free_gas_eV": {"r²SCAN+rVV10": 0.27, "rev-vdW-DF2": 0.43, "PBE0-D3(BJ)": 0.38, "r²SCAN": 0.48}, "r²SCAN+rVV10": {"it_is": "a converged saddle", "zero-point_energy_above_the_free_gas's_eV": 0.1, "gas's_wavenumbers_per_cm": [190, 260, 350, 430, 600, 1570, 3700, 3870], "gas's_bonds_Å": [0.963, 0.967], "nearest_contacts_Å": "H···O 1.68, H···O 2.08, H···O 2.47, O···Si 2.50, O···O 2.52, H···O 2.59", "gas's_Bader_charge": -0.02, "from_its_centre_to_the_untouched_film's_nearest_atom_Å": 2.03, "film's_largest_move_Å": "O 0.61", "film's_strain_energy_eV": 0.54, "film's_bonds_changed": "none", "gas's_atoms_from_its_centre_Å": "O 0.01 -0.02 0.06; H -0.66 -0.30 -0.58; H 0.52 0.69 -0.34", "film's_atoms_within_4_Å_of_that_centre": "O -1.34 -0.81 -2.03; Si 0.06 -1.47 2.10; O -0.04 0.08 2.58; O 1.44 1.90 1.08; O -1.13 -2.12 1.20; O 1.51 -1.83 1.47; O -0.82 1.72 -2.14; Si 0.41 1.62 2.34; O 0.57 -2.71 -1.46; Si -0.48 -2.12 -2.51; Si -1.69 0.55 -2.86; O -0.84 2.64 2.22; Si 2.93 2.46 0.67; O -0.13 3.84 -0.66; Si -0.60 3.32 -2.11"}}, "barrier_to_diffusion_eV": {"r²SCAN+rVV10": 0.79, "rev-vdW-DF2": 0.86, "PBE0-D3(BJ)": 0.8, "r²SCAN": 0.8}, "the_step_across_that_top_in_r²SCAN+rVV10": {"gas's_move_Å": 5.1, "film's_largest_move_Å": 0.1, "smallest_ring_found_that_the_gas_passes_through": "Si₁₀O₉", "top_above_the_minima_on_its_two_sides,_at_the_relaxations'_settings_eV": [0.72, 0.75]}}, "cell 2": {"search": "The potential tried 71 windows and relaxed 17 hops among 58 sites, in 16,136 force calls. The path repeats after 11.9 Å. DFT was run at 2 of its 5 tops, and at 2 of rival paths.", "highest_top": {"energy_above_the_free_gas_eV": {"r²SCAN+rVV10": -0.05, "rev-vdW-DF2": 0.09, "PBE0-D3(BJ)": 0.02, "r²SCAN": 0.12}, "r²SCAN+rVV10": {"it_is": "a converged saddle", "zero-point_energy_above_the_free_gas's_eV": 0.09, "gas's_wavenumbers_per_cm": [160, 270, 300, 350, 430, 1620, 3740, 3860], "gas's_bonds_Å": [0.964, 0.968], "nearest_contacts_Å": "H···O 1.85, H···O 2.33, H···O 2.48, H···O 2.49, O···O 2.64, H···Si 2.70", "gas's_Bader_charge": -0.01, "from_its_centre_to_the_untouched_film's_nearest_atom_Å": 2.43, "film's_largest_move_Å": "O 0.28", "film's_strain_energy_eV": 0.18, "film's_bonds_changed": "none", "gas's_atoms_from_its_centre_Å": "O 0.03 0.06 0.02; H -0.56 -0.53 0.51; H 0.16 -0.37 -0.84", "film's_atoms_within_4_Å_of_that_centre": "O 0.17 0.68 2.55; O 1.96 1.72 0.71; O 0.18 -1.41 -2.37; O -1.86 -2.02 -0.73; Si 1.67 1.18 2.20; O 2.76 1.09 -1.62; Si -1.07 -2.42 -2.10; O -2.41 -1.49 1.86; Si 2.60 2.34 -0.62; O 2.56 -0.11 2.68; Si -2.91 -2.30 0.50; O 3.31 -1.55 -1.15; Si -1.01 1.03 3.59; Si 1.00 -0.90 -3.70"}}, "barrier_to_diffusion_eV": {"r²SCAN+rVV10": 0.58, "rev-vdW-DF2": 0.62, "PBE0-D3(BJ)": 0.55, "r²SCAN": 0.54}, "the_step_across_that_top_in_r²SCAN+rVV10": {"gas's_move_Å": 3.5, "film's_largest_move_Å": 0.1, "smallest_ring_found_that_the_gas_passes_through": "Si₈O₇", "top_above_the_minima_on_its_two_sides,_at_the_relaxations'_settings_eV": [0.34, 0.36]}}, "cell 3": {"search": "The potential tried 74 windows and relaxed 43 hops among 61 sites, in 35,725 force calls. The path repeats after 11.9 Å. DFT was run at 1 of its 6 tops, and at 11 of rival paths.", "highest_top": {"energy_above_the_free_gas_eV": {"r²SCAN+rVV10": 0.5, "rev-vdW-DF2": 0.56, "PBE0-D3(BJ)": 0.67, "r²SCAN": 0.72}, "r²SCAN+rVV10": {"it_is": "a converged saddle", "zero-point_energy_above_the_free_gas's_eV": 0.11, "gas's_wavenumbers_per_cm": [280, 340, 370, 390, 470, 1620, 3740, 3830], "gas's_bonds_Å": [0.967, 0.969], "nearest_contacts_Å": "H···O 2.16, H···O 2.25, H···O 2.34, H···O 2.52, O···Si 2.59, O···O 2.64", "gas's_Bader_charge": 0.01, "from_its_centre_to_the_untouched_film's_nearest_atom_Å": 1.97, "film's_largest_move_Å": "O 0.52", "film's_strain_energy_eV": 0.45, "film's_bonds_changed": "none", "gas's_atoms_from_its_centre_Å": "O 0.07 0.00 0.01; H -0.42 0.62 -0.55; H -0.62 -0.54 0.43", "film's_atoms_within_4_Å_of_that_centre": "O -1.20 0.86 1.97; O -0.54 -0.86 -2.25; O 1.81 1.76 -0.75; Si 2.14 1.33 0.80; O 1.38 -2.18 -0.69; Si 0.30 1.40 2.33; Si 0.93 -1.57 -2.11; O 2.77 -0.17 0.64; Si 2.23 -1.69 0.59; O -2.63 -1.08 -0.63; O 1.31 -1.91 1.91; O 2.01 -0.43 -2.47; Si -2.03 -1.48 -2.07; Si 2.07 1.20 -2.26; O -1.69 2.05 -2.41; Si -2.80 0.75 2.17; O 0.87 1.80 -3.17; O 0.80 0.61 3.66; Si -3.67 -0.80 0.61"}}, "barrier_to_diffusion_eV": {"r²SCAN+rVV10": 1.2, "rev-vdW-DF2": 1.15, "PBE0-D3(BJ)": 1.25, "r²SCAN": 1.22}, "the_step_across_that_top_in_r²SCAN+rVV10": {"gas's_move_Å": 4.5, "film's_largest_move_Å": 0.5, "smallest_ring_found_that_the_gas_passes_through": "Si₇O₅", "top_above_the_minima_on_its_two_sides,_at_the_relaxations'_settings_eV": [0.7, 1.02]}}, "cell 4": {"search": "The potential tried 72 windows and relaxed 24 hops among 56 sites, in 20,415 force calls. The path repeats after 11.6 Å. DFT was run at 1 of its 8 tops, and at 1 of rival paths.", "highest_top": {"energy_above_the_free_gas_eV": {"r²SCAN+rVV10": -0.05, "rev-vdW-DF2": 0.08, "PBE0-D3(BJ)": 0.07, "r²SCAN": 0.14}, "r²SCAN+rVV10": {"it_is": "a converged saddle", "zero-point_energy_above_the_free_gas's_eV": 0.08, "gas's_wavenumbers_per_cm": [180, 250, 280, 310, 440, 1620, 3760, 3850], "gas's_bonds_Å": [0.965, 0.968], "nearest_contacts_Å": "H···O 1.94, H···O 2.26, H···O 2.33, H···O 2.43, H···Si 2.62, O···O 2.68", "gas's_Bader_charge": 0.0, "from_its_centre_to_the_untouched_film's_nearest_atom_Å": 2.37, "film's_largest_move_Å": "O 0.25", "film's_strain_energy_eV": 0.26, "film's_bonds_changed": "none", "gas's_atoms_from_its_centre_Å": "O 0.01 0.05 0.04; H -0.54 -0.70 0.27; H 0.32 -0.16 -0.86", "film's_atoms_within_4_Å_of_that_centre": "O 0.14 2.05 -1.57; O -0.73 -2.63 0.09; O 1.27 2.19 1.06; Si 0.32 2.76 -0.12; O 0.53 -1.67 2.22; O -0.10 -0.04 -3.08; O -2.04 -1.53 -1.90; Si 2.40 1.20 1.71; O 2.96 0.46 -1.30; Si 1.69 -0.70 2.82; O -1.16 3.11 0.50; Si -0.31 -2.92 1.64; Si 0.41 1.52 -3.06; Si -1.71 -0.40 -3.03; Si -1.65 -2.95 -1.22; O -2.37 1.01 -2.59; Si 3.74 0.21 0.10"}}, "barrier_to_diffusion_eV": {"r²SCAN+rVV10": 0.59, "rev-vdW-DF2": 0.6, "PBE0-D3(BJ)": 0.59, "r²SCAN": 0.58}, "the_step_across_that_top_in_r²SCAN+rVV10": {"gas's_move_Å": 3.1, "film's_largest_move_Å": 0.3, "smallest_ring_found_that_the_gas_passes_through": "Si₇O₆", "top_above_the_minima_on_its_two_sides,_at_the_relaxations'_settings_eV": [0.43, 0.18]}}, "cell 5": {"search": "The potential tried 74 windows and relaxed 82 hops among 58 sites, in 46,130 force calls. The path repeats after 11.8 Å. DFT was run at 4 of its 8 tops, and at 10 of rival paths.", "highest_top": {"energy_above_the_free_gas_eV": {"r²SCAN+rVV10": 0.32, "rev-vdW-DF2": 0.46, "PBE0-D3(BJ)": 0.47, "r²SCAN": 0.54}, "r²SCAN+rVV10": {"it_is": "a converged saddle", "zero-point_energy_above_the_free_gas's_eV": 0.11, "gas's_wavenumbers_per_cm": [250, 310, 380, 460, 510, 1650, 3690, 3780], "gas's_bonds_Å": [0.968, 0.969], "nearest_contacts_Å": "H···O 1.80, H···O 1.99, O···O 2.51, H···Si 2.57, H···O 2.68, H···O 2.70", "gas's_Bader_charge": -0.02, "from_its_centre_to_the_untouched_film's_nearest_atom_Å": 1.98, "film's_largest_move_Å": "O 0.59", "film's_strain_energy_eV": 0.48, "film's_bonds_changed": "none", "gas's_atoms_from_its_centre_Å": "O 0.00 -0.05 0.05; H -0.76 0.41 -0.35; H 0.78 0.34 -0.38", "film's_atoms_within_4_Å_of_that_centre": "O 1.35 -1.27 1.77; O -1.72 0.39 -1.87; O 1.70 2.08 -0.11; O -0.71 -2.59 0.76; Si 0.63 -0.26 2.81; Si 0.89 -2.61 1.05; O -0.98 -0.08 2.82; O 1.31 1.17 2.48; Si -0.59 1.05 -2.83; O -0.03 2.35 -2.04; O 0.67 0.07 -3.06; Si -1.56 -2.66 -0.64; Si 2.31 1.77 1.36; Si -2.65 -0.95 -1.79; Si 0.78 3.13 -0.89; O 1.67 -2.92 -0.34; O -3.19 -0.63 1.53; O -0.53 -3.23 -1.77; O 3.53 0.77 0.99; O -0.22 3.78 0.19; O -3.55 1.70 0.34; Si -2.50 -0.64 3.01; Si 1.08 -3.39 -1.78"}}, "barrier_to_diffusion_eV": {"r²SCAN+rVV10": 0.93, "rev-vdW-DF2": 0.95, "PBE0-D3(BJ)": 0.96, "r²SCAN": 0.95}, "the_step_across_that_top_in_r²SCAN+rVV10": {"gas's_move_Å": 2.8, "film's_largest_move_Å": 0.5, "smallest_ring_found_that_the_gas_passes_through": "Si₇O₆", "top_above_the_minima_on_its_two_sides,_at_the_relaxations'_settings_eV": [0.46, 0.16]}}}, "run_times": ["r²SCAN+rVV10 relaxation and vibrations of the free gas, in VASP (3 atoms): 507 s on 16 vCPUs (Intel Xeon).", "single points in r²SCAN+rVV10, then rev-vdW-DF2, then r²SCAN, then PBE0-D3(BJ), in VASP, 16 runs (3 to 113 atoms): 158 to 1,982 s each on 16 vCPUs (AMD EPYC, Intel Xeon).", "r²SCAN+rVV10 relaxation of the film alone, in VASP, 8 runs (110 atoms): 211 to 558 s each on 16 vCPUs (AMD EPYC, Intel Xeon).", "the search for sites and paths with the learned potential PET-MAD-S 1.6, 5 runs (113 atoms): 2,470 to 10,122 s each on 16 vCPUs (AMD EPYC).", "r²SCAN+rVV10 relaxation of the gas at a site, in VASP, 20 runs (113 atoms): 156 to 688 s each on 16 vCPUs (AMD EPYC, Intel Xeon).", "r²SCAN+rVV10 search for the saddle at a top, in VASP, 34 runs (113 atoms): 349 to 1,640 s each on 16 vCPUs (AMD EPYC, Intel Xeon).", "r²SCAN+rVV10 relaxations from both sides of the highest top, in VASP, 5 runs (113 atoms): 1,368 to 2,745 s each on 16 vCPUs (AMD EPYC, Intel Xeon).", "single points in r²SCAN+rVV10, in VASP, 10 runs (110 atoms): 220 to 373 s each on 16 vCPUs (AMD EPYC, Intel Xeon).", "r²SCAN+rVV10 vibrations of the gas in the held film, in VASP, 10 runs (113 atoms): 918 to 1,609 s each on 16 vCPUs (AMD EPYC, Intel Xeon)."]}